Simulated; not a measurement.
{"formula": "La3N2Se", "space_group": "Cmcm", "property": "band gap", "method": {"name": "HSE06, without phonons or spin–orbit coupling", "program": "dft", "known_error": "In our tests HSE06 left no gap in two magnets that are measured to have one of about 1 eV or more."}, "notes": ["The calculation keeps the crystal's symmetry, so it could miss a gap that needs orbitals or charges to order, or atoms to pair."], "caution": "The crystal's structure or ground state is in some doubt; see the notes after the results.", "structure": {"cell": {"a": 4.041, "b": 13.482, "c": 10.062}, "sites": [["La", "4c", 0, 0.0647, 0.25], ["La", "8f", 0, 0.3801, 0.0631], ["N", "4a", 0, 0, 0], ["N", "4c", 0, 0.4729, 0.25], ["Se", "4c", 0, 0.7486, 0.25]], "relaxed_in": "r²SCAN", "starting_structure": "a calculated one from the Alexandria database"}, "values": {"band_gap_eV": 0.0}, "ground_state": {"method": "r²SCAN", "program": "dft", "energy_above_hull_meV_per_atom": 59, "band_gap_eV": 0.0, "magnetic_order": "ferromagnetic"}, "notes_on_the_results": {"notes": ["It isn't counted as a half-metal in HSE06: the minority spin has a gap of 1.98 eV, but the Fermi level lies at or beyond its upper edge.", "The remaining notes are on the crystal's structure and ground state.", "The crystal lies 59 meV per atom above another structure of this formula, one from OQMD in space group P-3m1.", "DFT often gives a metal weak moments that the real one lacks, so this one's may not be real."]}, "run_times": {"this_property": ["HSE06 single point with band energies (12 atoms, 81 k-points, bands at 13 k-points, spin-polarised): 1.8 min on 16 vCPUs (Intel Xeon)."]}}